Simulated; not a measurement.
{"formula": "Sr8Zn2Ga", "space_group": "C2/m", "property": "electric field gradients and quadrupole couplings", "method": {"name": "r²SCAN", "program": "dft", "known_error": "These runs use the DFT code's usual PAW data, as the ground state did."}, "notes": ["The gradients are for atoms at rest. Vzz is the tensor's principal value of largest size. A coupling is the size of eQVzz/h, for the isotope's tabulated quadrupole moment Q (Stone, IAEA, INDC(NDS)-0833, 2021). A site's number counts its element's sites in the structure's order.", "The gradients are those of the magnetic state, whose order, uneven filling of the orbitals or slight distortion can give a site a gradient or an asymmetry that the structure's symmetry forbids. Where it makes a site's atoms differ, the largest is given. An NQR line leaves out the hyperfine field of that order, which would split it.", "The remaining notes are on the crystal's structure and ground state.", "r²SCAN can give a metal moments that are too large, or that the real one lacks, and can choose the wrong order."], "caution": "Some of these results are doubtful; see the notes after them.", "structure": {"cell": {"a": 20.482, "b": 5.702, "c": 7.814, "beta": 106.42}, "sites": [["Sr", "4i", 0.0909, 0, 0.4353], ["Sr", "4i", 0.1661, 0, 0.9698], ["Sr", "4i", 0.292, 0, 0.6742], ["Sr", "4i", 0.4647, 0, 0.1977], ["Zn", "4i", 0.3137, 0, 0.2821], ["Ga", "2a", 0, 0, 0]], "relaxed_in": "r²SCAN", "starting_structure": "a calculated one from the Alexandria database"}, "values": {"sites": {"Sr1": {"Vzz_1e21_V_per_m2": -3.78, "asymmetry": 0.47, "isotope": "87Sr", "quadrupole_coupling_size_MHz": 27.9, "highest_NQR_line_MHz": 4.56}, "Sr2": {"Vzz_1e21_V_per_m2": -2.11, "asymmetry": 0.47, "isotope": "87Sr", "quadrupole_coupling_size_MHz": 15.6, "highest_NQR_line_MHz": 2.55}, "Sr3": {"Vzz_1e21_V_per_m2": 0.51, "asymmetry": 0.22, "isotope": "87Sr", "quadrupole_coupling_size_MHz": 3.77, "highest_NQR_line_MHz": 0.626}, "Sr4": {"Vzz_1e21_V_per_m2": 3.5, "asymmetry": 0.03, "isotope": "87Sr", "quadrupole_coupling_size_MHz": 25.8, "highest_NQR_line_MHz": 4.3}, "Zn": {"Vzz_1e21_V_per_m2": -2.08, "asymmetry": 0.83, "isotope": "67Zn", "quadrupole_coupling_size_MHz": 6.14, "highest_NQR_line_MHz": 1.67}, "Ga": {"Vzz_1e21_V_per_m2": 3.15, "asymmetry": 0.59, "Vzz_axis": "at 41° to its shortest bond (to Sr)", "isotope": "69Ga", "quadrupole_coupling_size_MHz": 13.0, "highest_NQR_line_MHz": 6.87}}}, "ground_state": {"method": "r²SCAN", "program": "dft", "energy_above_hull_meV_per_atom": null, "magnetic_order": "ferromagnetic"}, "notes_on_the_results": {"notes": ["At Sr1, Sr2, Sr3, Sr4 and Zn, a coarser mesh of k-points may change the gradient by up to a quarter, or by 0.04 × 10²¹ V/m² where it is small.", "Where the asymmetry is near 1, Vzz's sign and axis say little.", "The remaining notes are on the crystal's structure and ground state.", "We don't give the energy above the hull, which is in doubt."]}, "run_times": {"this_property": ["r²SCAN single point with electric field gradients (11 atoms, 450 k-points, spin-polarised): 2.4 min on 16 vCPUs (Intel Xeon).", "r²SCAN single point with electric field gradients on a coarser k-mesh as a check (11 atoms, 200 k-points, spin-polarised): 78 s on 16 vCPUs (Intel Xeon).", "Together these used 59 vCPU-minutes."]}}